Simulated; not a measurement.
{"material": "amorphous SiO₂/largely crystalline HfO₂ with an oxide layer of 75% Pa and 25% Ga", "family": "dipole layers between amorphous silica and largely crystalline hafnia", "design": {"dopant": "Pa", "codopant": "Ga", "share": 25}, "added_cations_1e14_per_cm2": {"Ga": 1.81, "Pa": 5.44}, "method": "Learned potentials made this structure. NEP89 quenched the two films, and PET-MAD relaxed them, and then, with every mass set to 25 u, melted the middle of the stack at 5000 K, held it at 3200 K for 4.5 ps, cooled it to 1400 K in 9 ps and then to 100 K, and relaxed it. r²SCAN at 500 eV (PAW, Γ point, dipole correction) then relaxed it for up to 12 steps, towards 0.12 eV/Å. Atoms tagged 0 stayed where the potentials put them, and those tagged 2 moved as one body. The undoped stacks' and crystalline oxides' values were calculated beforehand in the DFT code, with the same PAW files. A threshold shift is the vacuum step of a blank, which is the same stack with a layer of HfO₂, less this stack's.", "check_against_measurements": "This method missed its check: for six elements, differences between mean shifts were 0.32 V off, where 0.25 was allowed and predicting no change gives 0.44. That supports a large change's direction, and not its size. The other quantities are unchecked. No measured shift was compared for Ga. No measured shift was compared for Pa.", "limits": "There is no silicon channel, gate metal or fixed charge, and the layer was put at the interface by hand. The potentials have no explicit long-range electrostatics. PET-MAD's energies favour large dipoles more than r²SCAN's do, so it probably exaggerates differences between layers. The slab's free faces can set its gap. The melt's height is fixed by an assumed volume for each oxide, which the added thickness mostly repeats.", "note": "This is one small glass. Its step scatters from glass to glass by 0.6 to 1.2 V, depending on the layer, so only the mean of many is a prediction. A state's shares are as the DFT code divides it among the atoms, and another division would give other shares.", "zero_of_the_shifts": "The blank only adds HfO₂ to HfO₂, which should shift nothing, yet its vacuum step lies 0.26 ± 0.05 V from that of the stack with no layer, for an unknown cause. So the zero of these shifts is unsure by about that much, and those from the blank were mostly more negative than the measured ones. This layer's mean shift is negative from the blank and positive from the stack with no layer, so the calculation doesn't show which way it moves a threshold.", "threshold_shift_of_all_cells_V": {"mean": -0.136, "standard_error": 0.065, "cells": 128, "mean_from_the_stack_with_no_layer": 0.129}, "r2SCAN": {"vacuum_step_hafnia_less_silica_eV": -1.282, "slab_gap_eV": 2.701, "highest_filled_state_shares": {"O": 0.95, "Si": 0.0, "Hf": 0.05, "Ga": 0.0, "Pa": 0.0}, "lowest_empty_state_shares": {"O": 0.12, "Si": 0.0, "Hf": 0.01, "Ga": 0.0, "Pa": 0.87}, "threshold_shift_V": -0.572, "largest_force_left_eV_per_angstrom": 0.117, "dopants": {"Ga": {"effective_coordination_number": 3.42, "oxygen_bond_angstrom": 1.8, "share_of_its_oxygens_on_Si": 0.71, "share_of_its_oxygens_on_Hf": 0.14}, "Pa": {"effective_coordination_number": 5.28, "oxygen_bond_angstrom": 2.168, "share_of_its_oxygens_on_Si": 0.2, "share_of_its_oxygens_on_Hf": 0.67}}, "Si_O_Si_bridges": 41, "oxygens_on_one_Si": 14, "O_O_bonds": 0}, "structure_from_the_learned_potentials": {"cell_angstrom": [10.5, 10.5, 30.0], "elements": "O O O O O O O O O O Si O O Si O Si O Si Si Si O O Si O Si Si O O O O O O O O O Si Si Si Si O O O O Si Si Si Si O O O O O O Si O Si Si Si O Si Si O O O Si O O O O O O O Hf O O Hf O O O Hf Hf O Hf O Hf Hf Hf Hf O Hf O O Hf O O O Hf Hf Hf O O O O O O O O O O O O Hf Hf O Hf Hf O O O Hf O O Hf O O O O O Hf O O O O O O Hf O O Hf O O O O Hf O Ga Pa O O O O Ga O Pa O O Pa Pa O O Pa O O O O O O Pa O O", "tags": "00000010100110011001011100111000000101111111001101010010101110101011111111121122221111221121212211222221111222121122121111112121212212212211222211111111111111111111111111", "positions_angstrom": [[5.554, 1.892, 6.43], [6.562, 4.452, 5.922], [10.26, 9.547, 7.867], [0.335, 1.472, 8.986], [4.855, 10.169, 7.794], [3.696, 0.195, 5.454], [9.294, 3.0, 12.729], [0.95, 10.071, 5.54], [0.647, 8.064, 12.098], [6.982, 8.707, 7.895], [5.445, 3.518, 6.724], [0.477, 8.504, 15.056], [3.775, 1.792, 12.612], [2.313, 3.588, 6.358], [0.058, 5.784, 8.133], [3.578, 7.144, 9.863], [1.287, 5.614, 11.938], [0.138, 5.9, 6.518], [1.889, 1.726, 8.59], [8.04, 4.34, 18.223], [4.656, 7.613, 8.699], [9.789, 6.384, 10.396], [0.024, 6.612, 11.827], [6.557, 2.296, 13.607], [2.177, 0.62, 5.914], [10.296, 10.442, 9.196], [6.25, 5.365, 10.384], [2.514, 9.918, 12.19], [7.46, 0.504, 11.93], [8.821, 9.131, 5.836], [3.919, 3.954, 6.266], [5.776, 3.847, 8.314], [0.394, 7.495, 6.168], [2.238, 0.575, 7.522], [6.264, 9.827, 5.654], [7.637, 9.858, 10.791], [7.304, 8.705, 6.282], [2.634, 2.229, 11.568], [9.86, 5.065, 9.441], [0.225, 3.436, 14.841], [10.215, 1.102, 14.447], [2.726, 5.79, 9.574], [4.388, 6.921, 11.231], [1.91, 4.844, 10.639], [7.601, 5.665, 6.364], [6.919, 4.729, 9.118], [8.022, 7.439, 12.786], [2.96, 10.076, 14.983], [7.612, 5.646, 7.986], [2.515, 8.31, 10.093], [9.173, 5.46, 5.917], [7.987, 7.96, 14.313], [2.057, 3.175, 7.905], [10.387, 9.056, 6.324], [0.624, 9.911, 10.412], [5.102, 0.3, 6.31], [5.535, 5.93, 11.717], [5.566, 8.991, 8.66], [0.593, 4.147, 9.98], [1.642, 9.033, 11.254], [6.678, 0.66, 13.341], [7.103, 7.134, 5.827], [5.075, 4.712, 12.633], [1.957, 2.213, 5.491], [0.09, 2.417, 13.532], [1.336, 4.87, 6.008], [6.172, 9.477, 10.112], [6.606, 6.746, 12.574], [2.937, 3.775, 11.196], [8.457, 4.18, 9.578], [2.646, 1.566, 10.042], [8.719, 10.402, 9.716], [10.046, 5.776, 20.426], [9.735, 9.338, 19.339], [8.459, 7.078, 20.746], [1.342, 7.253, 23.014], [8.945, 0.428, 16.769], [8.347, 1.292, 20.795], [8.342, 5.888, 24.49], [10.093, 4.588, 24.119], [4.845, 2.004, 23.017], [4.845, 5.885, 24.486], [4.978, 3.145, 18.344], [6.262, 7.206, 18.233], [9.989, 2.13, 16.611], [8.299, 7.842, 18.849], [6.591, 9.837, 24.116], [6.595, 4.592, 24.117], [10.217, 6.913, 18.732], [6.486, 0.582, 20.39], [6.591, 8.364, 22.724], [5.589, 3.417, 16.458], [1.342, 2.002, 23.018], [3.064, 7.278, 18.898], [1.341, 8.693, 24.539], [8.34, 0.635, 24.494], [2.954, 0.336, 16.86], [10.189, 0.531, 20.313], [10.09, 9.839, 24.117], [3.093, 3.114, 22.733], [10.093, 3.114, 22.731], [8.339, 8.694, 24.536], [4.846, 3.444, 24.543], [4.777, 9.752, 20.612], [1.311, 7.11, 20.862], [0.447, 3.98, 17.425], [3.112, 3.809, 17.304], [4.839, 0.635, 24.489], [10.093, 8.364, 22.727], [3.092, 8.366, 22.727], [3.31, 1.497, 18.708], [8.342, 7.252, 23.012], [4.928, 8.203, 19.286], [9.048, 4.359, 19.51], [4.842, 7.253, 23.012], [3.094, 4.588, 24.119], [1.433, 1.804, 20.868], [1.343, 5.884, 24.487], [1.607, 9.86, 20.2], [3.063, 5.871, 20.44], [6.54, 4.196, 18.829], [3.754, 4.176, 19.68], [1.176, 8.299, 19.004], [6.185, 1.394, 18.525], [8.343, 3.445, 24.544], [6.924, 9.416, 19.243], [10.09, 5.836, 22.531], [8.138, 8.486, 16.847], [8.343, 2.002, 23.019], [4.885, 1.811, 20.889], [1.342, 3.442, 24.546], [3.085, 0.586, 22.532], [4.716, 6.974, 20.885], [3.092, 5.837, 22.533], [10.088, 0.586, 22.534], [3.238, 0.518, 20.51], [4.842, 8.693, 24.54], [6.59, 0.587, 22.533], [1.772, 4.37, 15.906], [10.38, 1.715, 18.731], [1.339, 0.634, 24.491], [6.594, 5.837, 22.529], [6.595, 3.115, 22.73], [3.091, 9.84, 24.117], [8.394, 3.202, 17.12], [3.66, 0.11, 13.344], [6.368, 10.372, 16.858], [4.855, 6.016, 15.603], [1.208, 2.162, 12.405], [5.628, 8.608, 15.793], [1.513, 1.692, 16.692], [7.929, 3.568, 13.648], [1.791, 9.234, 17.347], [1.65, 3.082, 18.905], [1.285, 4.653, 20.322], [2.969, 3.843, 14.442], [6.764, 6.808, 16.042], [9.429, 9.566, 15.112], [7.528, 0.166, 14.66], [8.226, 8.581, 11.652], [3.064, 7.827, 15.439], [1.83, 6.291, 16.107], [5.401, 10.226, 13.366], [8.157, 5.815, 17.464], [7.194, 4.843, 14.612], [3.29, 7.437, 13.667], [4.4, 9.596, 17.874], [5.002, 3.903, 14.579], [4.826, 0.982, 16.152], [9.282, 6.4, 12.845]]}, "structure_after_r2SCAN": {"cell_angstrom": [10.5, 10.5, 30.0], "elements": "O O O O O O O O O O Si O O Si O Si O Si Si Si O O Si O Si Si O O O O O O O O O Si Si Si Si O O O O Si Si Si Si O O O O O O Si O Si Si Si O Si Si O O O Si O O O O O O O Hf O O Hf O O O Hf Hf O Hf O Hf Hf Hf Hf O Hf O O Hf O O O Hf Hf Hf O O O O O O O O O O O O Hf Hf O Hf Hf O O O Hf O O Hf O O O O O Hf O O O O O O Hf O O Hf O O O O Hf O Ga Pa O O O O Ga O Pa O O Pa Pa O O Pa O O O O O O Pa O O", "tags": "00000010100110011001011100111000000101111111001101010010101110101011111111121122221111221121212211222221111222121122121111112121212212212211222211111111111111111111111111", "positions_angstrom": [[5.554, 1.892, 6.43], [6.562, 4.452, 5.922], [10.26, 9.547, 7.867], [0.335, 1.472, 8.986], [4.855, 10.169, 7.794], [3.696, 0.195, 5.454], [9.475, 2.967, 12.782], [0.95, 10.071, 5.54], [0.674, 8.086, 12.097], [6.982, 8.707, 7.895], [5.445, 3.518, 6.724], [0.834, 8.665, 15.069], [3.996, 1.776, 12.395], [2.313, 3.588, 6.358], [0.058, 5.784, 8.133], [3.601, 7.18, 9.902], [1.319, 5.63, 11.939], [0.138, 5.9, 6.518], [1.889, 1.726, 8.59], [8.433, 4.408, 18.406], [4.656, 7.613, 8.699], [9.828, 6.413, 10.37], [0.061, 6.635, 11.797], [6.756, 2.407, 13.721], [2.177, 0.62, 5.914], [10.296, 10.442, 9.196], [6.282, 5.306, 10.429], [2.367, 10.076, 12.364], [7.468, 0.626, 11.873], [8.821, 9.131, 5.836], [3.919, 3.954, 6.266], [5.776, 3.847, 8.314], [0.394, 7.495, 6.168], [2.238, 0.575, 7.522], [6.264, 9.827, 5.654], [7.638, 9.917, 10.787], [7.304, 8.705, 6.282], [2.788, 2.3, 11.498], [9.875, 5.069, 9.439], [0.414, 3.404, 14.888], [10.52, 1.033, 14.408], [2.637, 5.923, 9.553], [4.384, 6.788, 11.247], [1.931, 4.886, 10.611], [7.601, 5.665, 6.364], [6.919, 4.729, 9.118], [8.065, 7.488, 12.767], [3.326, 10.288, 15.034], [7.612, 5.646, 7.986], [2.707, 8.45, 10.267], [9.173, 5.46, 5.917], [8.134, 8.0, 14.302], [2.057, 3.175, 7.905], [10.387, 9.056, 6.324], [0.657, 9.894, 10.389], [5.102, 0.3, 6.31], [5.59, 5.893, 11.764], [5.566, 8.991, 8.66], [0.613, 4.16, 9.991], [1.68, 9.116, 11.327], [6.837, 0.772, 13.359], [7.103, 7.134, 5.827], [5.245, 4.722, 12.792], [1.957, 2.213, 5.491], [0.295, 2.409, 13.558], [1.336, 4.87, 6.008], [6.18, 9.494, 10.116], [6.641, 6.84, 12.518], [3.043, 3.856, 11.096], [8.472, 4.195, 9.58], [2.68, 1.594, 10.01], [8.724, 10.419, 9.707], [10.511, 5.919, 20.451], [10.203, 9.44, 19.345], [8.927, 7.217, 20.738], [1.821, 7.387, 23.029], [9.16, 0.482, 16.753], [8.825, 1.371, 20.802], [8.82, 6.021, 24.504], [10.571, 4.722, 24.133], [5.323, 2.138, 23.032], [5.323, 6.018, 24.501], [5.418, 3.266, 18.372], [6.648, 7.325, 18.246], [10.29, 2.158, 16.725], [8.746, 7.931, 18.822], [7.069, 9.971, 24.131], [7.073, 4.725, 24.132], [10.682, 7.016, 18.731], [6.956, 0.696, 20.406], [7.069, 8.498, 22.739], [6.069, 4.095, 16.687], [1.82, 2.136, 23.033], [3.51, 7.398, 18.896], [1.819, 8.827, 24.554], [8.818, 0.769, 24.508], [3.363, 0.56, 16.865], [10.668, 0.627, 20.34], [10.568, 9.972, 24.132], [3.572, 3.248, 22.747], [10.571, 3.248, 22.745], [8.818, 8.828, 24.551], [5.324, 3.578, 24.558], [5.248, 9.885, 20.635], [1.78, 7.26, 20.868], [0.777, 4.048, 17.467], [3.422, 3.935, 17.268], [5.317, 0.769, 24.504], [10.571, 8.498, 22.742], [3.57, 8.499, 22.742], [3.695, 1.697, 18.751], [8.82, 7.386, 23.026], [5.33, 8.351, 19.284], [9.539, 4.445, 19.617], [5.32, 7.387, 23.027], [3.572, 4.722, 24.134], [1.883, 1.939, 20.866], [1.821, 6.017, 24.502], [2.1, 9.985, 20.18], [3.532, 6.006, 20.458], [7.0, 4.15, 19.124], [4.18, 4.321, 19.642], [1.622, 8.421, 19.024], [6.632, 1.513, 18.555], [8.821, 3.579, 24.558], [7.365, 9.564, 19.155], [10.568, 5.969, 22.546], [8.631, 8.43, 16.783], [8.821, 2.136, 23.033], [5.36, 1.938, 20.892], [1.82, 3.576, 24.561], [3.563, 0.72, 22.547], [5.172, 7.13, 20.884], [3.571, 5.971, 22.547], [10.566, 0.72, 22.548], [3.71, 0.669, 20.53], [5.32, 8.826, 24.555], [7.068, 0.72, 22.547], [2.004, 4.35, 15.868], [10.832, 1.755, 18.73], [1.818, 0.768, 24.506], [7.072, 5.97, 22.544], [7.073, 3.249, 22.744], [3.569, 9.974, 24.132], [8.764, 3.252, 17.301], [3.804, 0.166, 13.253], [6.726, 10.55, 16.928], [5.181, 6.255, 15.472], [1.426, 2.287, 12.437], [6.101, 8.808, 15.997], [1.86, 1.834, 16.693], [8.138, 3.674, 13.637], [2.28, 9.296, 17.313], [2.06, 3.247, 18.909], [1.757, 4.804, 20.321], [3.285, 3.697, 14.511], [7.078, 6.845, 16.091], [9.645, 9.598, 15.068], [7.789, 0.23, 14.597], [8.263, 8.678, 11.684], [3.092, 8.023, 15.419], [2.048, 6.272, 15.865], [5.558, 10.346, 13.473], [8.488, 5.875, 17.636], [7.456, 4.981, 14.603], [3.426, 7.801, 13.634], [4.807, 9.862, 17.94], [5.258, 4.027, 14.785], [5.193, 1.462, 16.344], [9.299, 6.407, 12.792]]}, "run_times": ["melt and quench of 2 cells with the learned potential PET-MAD, 64 runs (170 atoms): 2,707 to 6,638 s each on 4 vCPUs (AMD EPYC, Intel Xeon).", "r²SCAN relaxation, 128 runs (170 atoms): 291 to 1,567 s each on 16 vCPUs (AMD EPYC, Intel Xeon).", "HSE06 single point, 4 runs (170 atoms): 476 to 1,054 s each on 16 vCPUs (AMD EPYC, Intel Xeon)."]}